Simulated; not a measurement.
{"formula": "TaFeIrZn", "space_group": "F-43m", "property": "magnetic moments under pressure", "method": {"name": "r²SCAN, from cells of slightly less and more volume with the shape and atoms relaxed, at 0 K", "program": "dft", "known_error": "In our tests of r²SCAN on three strongly magnetic metals, the net moment's fall with pressure was within 12% of the measured one in two of them, but three times too small in YFe₂, and in 29 crystals whose d ln m/d ln V was 1 or more, another meta-GGA found no magnetic order in half, and typically differed by a factor of two in the rest."}, "notes": ["The values leave out spin–orbit coupling.", "The remaining notes are on the crystal's structure and ground state.", "r²SCAN puts the magnetic metals Cr, Fe and Co too low in energy beside many of their compounds, so one that has been made can seem unstable, most of all where that element is among its competing phases.", "r²SCAN can give a metal moments that are too large, or that the real one lacks, and can choose the wrong order."], "caution": "Some of these results are doubtful; see the notes after them.", "structure": {"cell": {"a": 6.109}, "sites": [["Ta", "4a", 0, 0, 0], ["Fe", "4c", 0.25, 0.25, 0.25], ["Ir", "4d", 0.75, 0.75, 0.75], ["Zn", "4b", 0.5, 0.5, 0.5]], "relaxed_in": "r²SCAN", "starting_structure": "a calculated one from the Open Quantum Materials Database"}, "values": {"log_moment_slope_with_log_volume": 2.13, "hydrostatic_bulk_modulus_GPa": 201}, "ground_state": {"method": "r²SCAN", "program": "dft", "energy_above_hull_meV_per_atom": 61, "magnetic_order": "antiferromagnetic"}, "notes_on_the_results": {"notes": ["With 2% less and more volume (steps of 0.02 in ln V), and the shape and atoms relaxed, in the same magnetic order, the pressure changes by +4.15 and −3.90 GPa, which is a bulk modulus of 201 GPa.", "The integral of the spin density's size, which is 0.76 μB per atom, changes by −4.73% when squeezed and by +3.78% when stretched, so d ln m/d ln V is 2.13.", "Its elastic constants didn't settle whether the structure is mechanically stable, and these results are for it with its symmetry kept.", "The remaining notes are on the crystal's structure and ground state.", "In its magnetic order, a distortion strains the crystal by up to 1.4%, which is averaged out in the structure that is given."]}, "run_times": {"this_property": ["r²SCAN relaxation in a fixed cell, 7 runs (8 atoms, 768 k-points, spin-polarised, 1 step): 19 to 27 s each on 16 vCPUs (AMD EPYC), summing to 2.6 min."]}}